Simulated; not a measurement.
{"formula": "PdCuSn2", "space_group": "P-3m1", "property": "electric field gradients and quadrupole couplings", "method": {"name": "r²SCAN", "program": "our DFT code", "known_error": "In our tests on 74 crystals, 83 quadrupole couplings of various elements lay typically 10% from the measured ones, and within 25% four times in five, though small ones can be far off."}, "notes": ["The gradients are for atoms at rest. Vzz is the tensor's principal value of largest size. A coupling is the size of eQVzz/h, for the isotope's tabulated quadrupole moment Q (Stone, IAEA, INDC(NDS)-0833, 2021).", "Spin–orbit coupling is left out, which can move the gradients at and beside Sn. In our tests it moved some heavy elements' by next to nothing, and Bi's in Bi₂Se₃ by over half.", "The gradient at Pd is what is left of large parts that cancel. In our repeats of gradients over 0.3 × 10²¹ V/m² that passed our other checks, our DFT code's and VASP's sizes differed by over a quarter at 3 of 36 sites of Pd and 12 of 55 of Pt."], "caution": "Some of these results are doubtful; see the notes after them.", "structure": {"cell": {"a": 4.096, "c": 5.32}, "sites": [["Pd", "1a", 0, 0, 0], ["Cu", "1b", 0, 0, 0.5], ["Sn", "2d", "1/3", "2/3", 0.2578]], "relaxed_in": "r²SCAN", "starting_structure": "a guess, made by putting other elements into another crystal's structure, and relaxing or resizing it with learned potentials"}, "values": {"sites": {"Pd": {"Vzz_1e21_V_per_m2": -6.79, "asymmetry": 0.0, "isotope": "105Pd", "quadrupole_coupling_size_MHz": 108, "highest_NQR_line_MHz": 32.5}, "Cu": {"Vzz_1e21_V_per_m2": -4.84, "asymmetry": 0.0, "Vzz_axis": "along c (towards a neighbouring Pd)", "isotope": "63Cu", "quadrupole_coupling_size_MHz": 25.8, "highest_NQR_line_MHz": 12.9}, "Sn": {"Vzz_1e21_V_per_m2": 5.0, "asymmetry": 0.0}}}, "ground_state": {"method": "r²SCAN", "program": "our DFT code", "energy_above_hull_meV_per_atom": 8, "magnetic_order": "none"}, "notes_on_the_results": {"notes": ["By Löwdin's projections, Cu's d orbitals hold 9.72 electrons, and dxy + dx²−y² − (dxz + dyz)/2 − dz² is −0.02, with z along the axis of Vzz. These counts move charge from anions to cations, so they compare only between sites with like neighbours, and to about 0.03 electron. A positive imbalance makes Vzz more positive, but uneven p orbitals, which aren't counted, often outweigh it.", "At Pd and Sn, a coarser mesh of k-points may change the gradient by up to a quarter, or by 0.04 × 10²¹ V/m² where it is small."]}, "run_times": {"this_property": ["Our DFT code, r²SCAN single point with electric field gradients, 2 runs (4 atoms): 11 s (6,174 k-points) and 22 s (13,122 k-points) on 16 vCPUs (AMD EPYC).", "Our DFT code, r²SCAN single point (4 atoms, 3,328 k-points): 26 s on 4 vCPUs (AMD EPYC).", "Together these used 11 vCPU-minutes."]}}